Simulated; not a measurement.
{"formula": "SrO3", "space_group": "Aea2", "property": "point defect", "of": {"defect": "interstitial H"}, "method": {"name": "HSE06 supercell at one k-point, with the atoms held where r²SCAN left them after a search in PBEsol, and corrected for its size", "program": "VASP 6.6.1, with our DFT code for the band gap and the permittivities, and pydefect 0.10.1 for the correction", "known_error": "Hydrogen's levels were 0.09 eV from measured ones on average in eight semiconductors, though in wide gaps it came out deep where a shallow state is also seen."}, "notes": ["Charges from +1 to −1 were calculated, in a supercell of 64 atoms whose images lie 10.6 Å apart. There, at one mean-value k-point, away from Γ, VASP relaxed 13 defect structures with PBEsol, and then, with r²SCAN, the best at each charge that the defect held. A relaxation stops, often at its first step in the second functional, once it is predicted to gain under 4 meV more in the first or 8 meV in the second, and that gain is counted. One that runs out of steps may have up to 50 meV left. The size correction (after Kumagai and Oba) uses a static permittivity of 6.2 to 13.3 by axis.", "Only its likeliest places were calculated, so a lower one may have been missed. Only the nearest neighbours are listed, so longer bonds may be left out.", "The remaining notes are on the crystal's structure and ground state.", "The gap in r²SCAN is typically 20 to 30% too narrow, by our tests."], "caution": "Some of these results are doubtful; see the notes after them.", "structure": {"cell": {"a": 5.862, "b": 6.533, "c": 5.952}, "sites": [["Sr", "4a", 0, 0, 0], ["O", "4a", 0, 0, 0.4729], ["O", "8b", 0.1199, 0.1432, 0.6168]], "relaxed_in": "r²SCAN", "starting_structure": "a calculated one, made by putting other elements into a structure from the Materials Project or the Crystallography Open Database and relaxing it with the learned potential PET-OMat"}, "values": {"host_band_gap_eV": 4.48, "stable_charges": [0, -1], "transition_levels": [{"charges": "0/-1", "above_valence_band_eV": 0.9, "below_conduction_band_eV": 3.59}]}, "ground_state": {"method": "r²SCAN", "program": "our DFT code", "energy_above_hull_meV_per_atom": 71, "magnetic_order": "none"}, "notes_on_the_results": {"notes": ["VASP then ran HSE06 on four of the defect's structures and on the perfect cell, with the atoms held. Those are the states that were stable in r²SCAN or might become so, and the hybrid hasn't tested any other charge. The valence-band top is the perfect cell's highest level, moved by r²SCAN's step from its k-point to the true top, and the gap of 4.5 eV is HSE06's by our DFT code.", "As the Fermi level rises through the gap, the defect's charge goes from 0 to −1. (0/−1) lies 0.90 eV above the valence-band top and 3.59 eV below the conduction-band bottom. No positive state was found to be stable in the gap (though the crossing (+1/0) lies only 0.34 eV inside the valence band).", "Counting from the valence-band top, the study from r²SCAN's energies, in the same gap, has (0/−1) at 0.80 eV.", "At a charge of 0, with one unpaired electron and 94% of the atoms' spin on two O, it has 1 O at 0.97 Å, and one O atom has moved 0.8 Å away from it. At a charge of −1, it has 1 O at 1.01 Å, and one O atom has moved 0.8 Å away from it.", "At a charge of −1, HSE06 leaves a force of 0.8 eV/Å, net of any in the perfect cell, on an atom, so that state might gain up to some tenths of an eV by relaxing.", "In r²SCAN the lowest state at a charge of −1 came from the proton's own structure, and lies 0.44 eV below the best from the other starting structures. From +1 to that state the H stays bonded to O, and one O–O bond lengthens from 1.50 to 2.62 Å.", "HSE06 often makes so wide a gap too narrow, by a few tenths of an eV or, in the widest, by over 2 eV, so levels may lie further from one edge or both than is given, and one just inside the true gap may be missed."]}, "run_times": {"this_property": ["Our DFT code, r²SCAN single point (8 atoms, 96 k-points): 3 s on 4 vCPUs (AMD EPYC 9R45).", "Our DFT code, HSE06 single point (8 atoms, 108 k-points): 20 s on 16 vCPUs (AMD EPYC).", "Our DFT code, r²SCAN single point with band energies (8 atoms, 245 k-points, bands at 4 k-points): 8 s on 4 vCPUs (Intel Xeon 6975P-C).", "Our DFT code, r²SCAN DFPT Γ-point phonons, permittivity and Born charges with their ground state (8 atoms, 128 k-points, further k-points of its own for the field's response): 54 s on 4 vCPUs (Intel Xeon 6975P-C).", "pydefect, finite-size charge corrections, 19 runs: 1 to 4 s each on 4 vCPUs (AMD EPYC), summing to 49 s.", "Its runs, timed or not, include those on the perfect crystal, and the semilocal search for the defect's structures."]}}